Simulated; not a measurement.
{"formula": "SrCoZn11", "space_group": "C2/m", "property": "Bader charges", "method": {"name": "r²SCAN, with Bader's analysis of the density", "program": "our DFT code", "known_error": "In our tests on over 100 crystals, our DFT code's and VASP's mean charges of an element differed by 0.01 e in the median, and by about 0.3 e at most, in perchlorates, where our DFT code's match a calculation with all the electrons."}, "notes": ["Sites are numbered by element in the order of the structure's list, and are given only where an element's atoms differ by 0.05 e or more.", "A Bader charge is not an oxidation state: in a salt it's usually smaller, and in an alloy it also counts how the atoms share the space.", "Our own script averages the atoms' charges, and gives any maximum of the density on a bond between two like atoms of a non-metal or metalloid to those atoms.", "Electrons between the atoms, as in an electride, count as an atom's unless the density has a maximum there.", "The remaining notes are on the crystal's structure and ground state.", "r²SCAN puts the magnetic metals Cr, Fe and Co too low in energy beside many of their compounds, so one that has been made can seem unstable, most of all where that element is among its competing phases.", "r²SCAN can give a metal moments that are too large, or that the real one lacks, and can choose the wrong order."], "structure": {"cell": {"a": 4.986, "b": 12.76, "c": 6.794, "beta": 110.84}, "sites": [["Sr", "2a", 0, 0, 0], ["Co", "2d", 0, 0.5, 0.5], ["Zn", "2c", 0, 0, 0.5], ["Zn", "4e", 0.25, 0.25, 0], ["Zn", "8j", 0.1086, 0.3854, 0.2361], ["Zn", "8j", 0.1893, 0.1754, 0.36]], "relaxed_in": "r²SCAN", "starting_structure": "a calculated one from the Alexandria database"}, "values": {"mean_charges_e": {"Sr": 1.3, "Co": -0.23, "Zn": -0.1}, "charges_of_unlike_sites_e": {"Zn1": -0.09, "Zn2": -0.16, "Zn3": -0.13, "Zn4": -0.03}, "mean_basin_volumes_Å3": {"Sr": 17.7, "Co": 14.2, "Zn": 15.5}}, "ground_state": {"method": "r²SCAN", "program": "our DFT code", "energy_above_hull_meV_per_atom": 88, "magnetic_order": "antiferromagnetic"}, "run_times": {"this_property": ["Our DFT code, r²SCAN single point with Bader charges (26 atoms, 225 k-points, spin-polarised): 1.9 min on 16 vCPUs (Intel Xeon)."]}}